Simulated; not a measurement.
{"formula": "Sc3NiIr2Al3", "space_group": "P-62m", "property": "optical response and colour of a metal", "method": {"name": "r²SCAN", "program": "dft", "known_error": "In our tests on 21 metals, its reflectance near 633 nm missed the measured one by 4 percentage points in the median, but by 19 to 28 in copper, TiN and AuAl₂, and in an earlier test by 38 in VN."}, "notes": ["The spectrum is that of independent particles, without local fields or spin–orbit coupling. The free electrons' damping isn't calculated, but taken as 0.1 eV. The transitions between bands are smeared by 0.1 eV, and their lifetimes, which would smooth peaks and dips, are left out.", "A reflectance is a flat surface's at normal incidence, and the colour is that of its mirror reflection in daylight. They and ε are means over polarisations. The film is free-standing and has that mean ε, and the sunlight is AM1.5G. The sphere is far smaller than the wavelength, and a value for a range is a mean over photon energy. The dip is the lowest clear local minimum from 390 to 750 nm, and its place is only rough.", "The lowest plasmon is taken as the first energy at which ε₁ rises through zero with an ε₂ under 2, or under 5 if that zero is sharp. The strongest peak of energy loss can lie far higher. Over 8 eV ε₁ often grazes zero, so the plasmon can be many eV wide, and another zero could have counted. Its energy hasn't been tested against measurement."], "structure": {"cell": {"a": 6.773, "c": 3.735}, "sites": [["Sc", "3f", 0.4078, 0, 0], ["Ni", "1a", 0, 0, 0], ["Ir", "2d", "1/3", "2/3", 0.5], ["Al", "3g", 0.7588, 0, 0.5]], "relaxed_in": "r²SCAN", "starting_structure": "a calculated one from the Open Quantum Materials Database"}, "values": {"unscreened_plasma_energy_of_free_electrons_eV": 4.13, "least_unscreened_plasma_energy_over_polarisations_eV": 2.72, "polarisation_of_plasmon_and_onset": "along c", "lowest_plasmon_eV": 15.71, "interband_onset_eV": null, "reflectance_percent": {"450 nm": 58, "550 nm": 53, "633 nm": 56, "650 nm": 58}, "permittivity_at_633_nm": {"ε1": -2.8, "ε2": 18}, "dip_in_reflectance": {"wavelength_nm": 580, "reflectance_percent": 51}, "interband_ε2": {"0.5 eV": 67, "0.75 eV": 54, "1 eV": 48, "1.25 eV": 25, "1.5 eV": 24, "2 eV": 18, "3 eV": 15, "5 eV": 7.8}, "plasmonic_quality_−ε1/ε2_at_633_nm": 0.15, "colour_CIELAB": {"L*": 78, "a*": 1, "b*": -4, "C*": 4}, "sunlight_absorbed_by_an_opaque_piece_percent": 38, "daylight_through_a_10_nm_film_percent": 22, "width_of_hyperbolic_range_eV": 0.0, "absorption_of_a_small_sphere_in_water_um2_per_um3": {"400 to 700 nm": 14, "700 to 1350 nm": 5.2}, "mean_interband_ε2_from_800_to_2500_nm": 43}, "ground_state": {"method": "r²SCAN", "program": "dft", "energy_above_hull_meV_per_atom": 64, "magnetic_order": "none"}, "notes_on_the_results": {"notes": ["The free electrons' plasma energy is 4.13 eV (2.7 across c and 6.0 along c). The plasmon is given for light polarised along c, where the crystal conducts best. That polarisation's ε₁ first rises through zero at 1.45 eV, but with an ε₂ of 15 that is too damped to count as a plasmon. The lowest zero that is sharp, or has little loss, is the plasmon at 15.71 eV.", "Up to 8 eV, the mean ε₂ of the transitions between bands has a local peak of 12 at 4.4 eV. For light polarised along c, the ε₂ of the transitions between bands is already over 1 at 0.3 eV, the lowest energy that is looked at, so no onset is given. A clear window, in which it stays under 1 just above the plasmon, is looked for only where the plasmon lies under 5 eV.", "At 633 nm, depending on the polarisation, it reflects 57% across c and 53% along c, a contrast of 3 points by the unrounded values.", "Between 0.5 and 5 eV, a small sphere of it in water absorbs with its most prominent peak at 3.85 eV, where its cross-section for each volume is 46 μm² per μm³ and ε is −2.5 + 8.1i. By 5 eV that cross-section has risen further, to 69. The sphere's plasmon needs ε₁ near −3.5 and a small ε₂.", "From 0.43 eV to 0.91 eV, ε₁ is negative for one polarisation and positive for another, and that is the widest of several such stretches. But to count as hyperbolic it has to be larger in size than ε₂ in both, and no such range is 0.05 eV wide. Within that stretch it comes nearest at 0.56 eV, where ε is 14 + 84i across c and −105 + 59i along c."]}, "run_times": {"this_property": ["r²SCAN single point with independent-particle optics (9 atoms, 588 k-points, 125 bands, k·p interpolation between the k-points): 1.7 min on 4 vCPUs (Intel Xeon)."]}}